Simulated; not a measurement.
{"formula": "Y6Mg23Ru", "space_group": "Fm-3m", "property": "optical response and colour of a metal", "method": {"name": "r²SCAN", "program": "dft", "known_error": "In our tests on 21 metals, its reflectance near 633 nm missed the measured one by 4 percentage points in the median, but by 19 to 28 in copper, TiN and AuAl₂, and in an earlier test by 38 in VN."}, "notes": ["The spectrum is that of independent particles, without local fields or spin–orbit coupling. The free electrons' damping isn't calculated, but taken as 0.1 eV. The transitions between bands are smeared by 0.1 eV, and their lifetimes, which would smooth peaks and dips, are left out.", "A reflectance is a flat surface's at normal incidence, and the colour is that of its mirror reflection in daylight. They and ε are means over polarisations. The film is free-standing and has that mean ε, and the sunlight is AM1.5G. The sphere is far smaller than the wavelength, and a value for a range is a mean over photon energy.", "The lowest plasmon is taken as the first energy at which ε₁ rises through zero with an ε₂ under 2, or under 5 if that zero is sharp. The strongest peak of energy loss can lie far higher. Over 8 eV ε₁ often grazes zero, so the plasmon can be many eV wide, and another zero could have counted. Its energy hasn't been tested against measurement."], "values": {"unscreened_plasma_energy_of_free_electrons_eV": 2.32, "lowest_plasmon_eV": 11.29, "interband_onset_eV": null, "reflectance_percent": {"450 nm": 69, "550 nm": 70, "633 nm": 69, "650 nm": 69}, "permittivity_at_633_nm": {"ε1": -14, "ε2": 19}, "interband_ε2": {"0.5 eV": 122, "0.75 eV": 81, "1 eV": 50, "1.25 eV": 51, "1.5 eV": 29, "2 eV": 19, "3 eV": 8.1, "5 eV": 2.7}, "plasmonic_quality_−ε1/ε2_at_633_nm": 0.72, "colour_CIELAB": {"L*": 87, "a*": -1, "b*": 1, "C*": 1}, "sunlight_absorbed_by_an_opaque_piece_percent": 27, "daylight_through_a_10_nm_film_percent": 23, "absorption_of_a_small_sphere_in_water_um2_per_um3": {"400 to 700 nm": 15, "700 to 1350 nm": 3.2}, "mean_interband_ε2_from_800_to_2500_nm": 62}, "structure": {"cell": {"a": 14.297}, "sites": [["Y", "24e", 0.3078, 0, 0], ["Mg", "4a", 0, 0, 0], ["Mg", "24d", 0, 0.25, 0.25], ["Mg", "32f", 0.1203, 0.1203, 0.1203], ["Mg", "32f", 0.33, 0.33, 0.33], ["Ru", "4b", 0.5, 0.5, 0.5]], "relaxed_in": "r²SCAN", "starting_structure": "a guess, made by putting other elements into another crystal's structure, and relaxing or resizing it with learned potentials"}, "ground_state": {"method": "r²SCAN", "program": "dft", "energy_above_hull_meV_per_atom": 0, "magnetic_order": "none"}, "notes_on_the_results": {"notes": ["With the transitions between bands, the lowest plasmon lies at 11.29 eV, where the mean ε₁ rises through zero and ε₂, with the free electrons' part, is 0.19.", "The mean ε₂ of the transitions between bands is already over 1 at 0.3 eV, the lowest energy that is looked at, so no onset is given. A clear window, in which it stays under 1 just above the plasmon, is looked for only where the plasmon lies under 5 eV.", "The absorption of a small sphere of it in water has no strong, clear peak between 0.5 and 5 eV, but rises to 192 μm² per μm³ by 5 eV. The sphere's plasmon needs ε₁ near −3.5 and a small ε₂."]}, "run_times": {"this_property": ["r²SCAN single point with independent-particle optics (30 atoms, 5×5×5 k-mesh, 394 bands, k·p interpolation between the k-points): 30 s on 16 vCPUs (AMD EPYC)."]}}